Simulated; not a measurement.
{"formula": "CaRh2Ga3", "space_group": "Cmcm", "property": "orbital make-up of the electronic states", "method": {"name": "r²SCAN, with Löwdin's projections of the states", "program": "our DFT code", "known_error": "In our tests on 61 crystals, our DFT code and VASP agreed within 0.05 eV on a centre and 1 point on a share nine times in ten, but another choice of orbitals often changes a share by 10 to 60% of itself, and typically moves a centre by 0.1 eV, or by 0.3 for an early metal's d and 0.7 for a metal's p."}, "notes": ["Our DFT code projects the states on free atoms' orbitals, made orthogonal by Löwdin's method, and our own script averages over energy, so counts and shares are approximate.", "A shell's centre is the mean energy of the middle 80% of its filled states, over all its element's atoms, and its marks are the means around their 10% and 90% points. Its count includes its share of the bonds, so a formally empty shell has one too.", "Energies are from the Fermi level, and states are counted down to −12 eV, or −17 for Ga 4s and Ga 4p. A shell may have gaps between its marks, so its centre is a mean and needn't be a level. Weight in a distant band can pull a mark far out, and the centre too.", "Densities of states are of both spins, and are converged to about 5%, except beside narrow peaks and in dips. Those at the Fermi level are averaged over about 0.1 eV, so beside a steep edge they take in its tail.", "The rest of the states lies in shells that aren't named, such as most elements' outer s, or in no orbital, as between the atoms. Most metals' empty p shells aren't projected on, so their neighbours' counts and shares take in part of that weight.", "The empty d shell of Ca is projected on for the shares, and not for the counts.", "The d shell of Ca is wide enough to take in part of the neighbours' states, so its weight at the Fermi level can be too high."], "structure": {"cell": {"a": 9.726, "b": 7.792, "c": 5.639}, "sites": [["Ca", "4c", 0, 0.1528, 0.25], ["Rh", "8e", 0.2904, 0, 0], ["Ga", "4c", 0, 0.5431, 0.25], ["Ga", "8g", 0.1825, 0.78, 0.25]], "relaxed_in": "r²SCAN", "starting_structure": "a calculated one from the Open Quantum Materials Database"}, "values": {"filled_shells": {"Rh 4d": {"electrons_per_atom": 8.4, "centre_eV": -2.72, "lower_mark_eV": -4.8, "upper_mark_eV": -1.2}, "Ga 4s": {"electrons_per_atom": 1.1, "centre_eV": -6.96, "lower_mark_eV": -9.4, "upper_mark_eV": -2.8}, "Ga 4p": {"electrons_per_atom": 2.2, "centre_eV": -3.35, "lower_mark_eV": -7.4, "upper_mark_eV": -0.6}}, "states_at_the_fermi_level_per_eV_per_atom": 0.42, "mean_states_per_eV_per_atom_in_ranges_from_the_fermi_level": {"−1.5 to 0 eV": 0.54, "−0.3 to 0 eV": 0.39, "0 to 0.3 eV": 0.37, "0 to 1.5 eV": 0.38}, "shares_at_the_fermi_level_percent": {"Ga 4p": 39, "Rh 4d": 34, "Ca 3d": 16, "Ga 4s": 4, "the rest": 7}, "states_at_the_fermi_level_per_eV_per_atom_of_its_element": {"Ca 3d": 0.4, "Rh 4d": 0.43, "Ga 4s": 0.035, "Ga 4p": 0.33}}, "ground_state": {"method": "r²SCAN", "program": "our DFT code", "energy_above_hull_meV_per_atom": 0, "magnetic_order": "none"}, "notes_on_the_results": {"notes": ["Within 1.5 eV of the Fermi level the density of states, per eV and atom and averaged over about 0.1 eV, is highest (1.03) at −1.40 eV. Within 1.5 eV of the Fermi level it is lowest (0.32) at +1.00 eV."]}, "run_times": {"this_property": ["Our DFT code, r²SCAN single point with density of states, 2 runs (12 atoms, 252 k-points, 1,452-point k-mesh for the density of states): 33 s each on 16 vCPUs (AMD EPYC).", "Of these, the runs added for the analysis of the shells (methods run: r²SCAN) used 8.8 vCPU-minutes.", "Of these, the runs added for the analysis of the Fermi level (methods run: r²SCAN) used 8.8 vCPU-minutes.", "A calculation may also rest on runs that weren't added for it."]}}